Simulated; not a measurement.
{"formula": "K2Zr(NH2)6", "space_group": "R-3c", "property": "electric field gradients and quadrupole couplings", "method": {"name": "r²SCAN", "program": "dft", "known_error": "In our tests on 74 crystals, 83 quadrupole couplings of various elements lay typically 10% from the measured ones, and within 25% four times in five, though small ones can be far off."}, "notes": ["The gradients are for atoms at rest. Vzz is the tensor's principal value of largest size. A coupling is the size of eQVzz/h, for the isotope's tabulated quadrupole moment Q (Stone, IAEA, INDC(NDS)-0833, 2021). A site's number counts its element's sites in the structure's order.", "Our tests had no ²H, and no ¹⁴N in a molecule. Where water or a CH₃, NH₃ or NH₄ group turns, a measured coupling is an average, and can be far smaller.", "The remaining notes are on the crystal's structure and ground state.", "The gap in r²SCAN is typically 20 to 30% too narrow, by our tests."], "caution": "Some of these results are doubtful; see the notes after them.", "structure": {"cell": {"a": 6.521, "c": 32.473}, "sites": [["K", "12c", 0, 0, 0.1312], ["Zr", "6a", 0, 0, 0.25], ["N", "36f", 0.0198, 0.4677, 0.377], ["H", "36f", 0.0155, 0.2142, 0.0504], ["H", "36f", 0.0214, 0.4538, 0.6461]], "relaxed_in": "r²SCAN", "starting_structure": "a calculated one from the Materials Project"}, "values": {"sites": {"K": {"Vzz_1e21_V_per_m2": 0.86, "asymmetry": 0.0, "isotope": "39K", "quadrupole_coupling_size_MHz": 1.26, "highest_NQR_line_MHz": 0.629}, "Zr": {"Vzz_1e21_V_per_m2": 1.26, "asymmetry": 0.0, "isotope": "91Zr", "quadrupole_coupling_size_MHz": 5.35, "highest_NQR_line_MHz": 1.61}, "N": {"Vzz_1e21_V_per_m2": -6.13, "asymmetry": 0.95, "Vzz_axis": "at 88° to the line to its nearest atom, an H", "isotope": "14N", "quadrupole_coupling_size_MHz": 3.03, "highest_NQR_line_MHz": 2.99}, "H1": {"Vzz_1e21_V_per_m2": 3.75, "asymmetry": 0.1, "isotope": "2H", "quadrupole_coupling_size_MHz": 0.259, "highest_NQR_line_MHz": 0.201}, "H2": {"Vzz_1e21_V_per_m2": 3.71, "asymmetry": 0.11, "isotope": "2H", "quadrupole_coupling_size_MHz": 0.256, "highest_NQR_line_MHz": 0.199}}}, "ground_state": {"method": "r²SCAN", "program": "dft", "energy_above_hull_meV_per_atom": 0, "magnetic_order": "none"}, "notes_on_the_results": {"notes": ["By Löwdin's projections, N's p orbital along the axis of Vzz holds 1.75 electrons, and the two across it 1.38 each on average. These counts move charge from anions to cations, so they compare only between sites with like neighbours, and to about 0.03 electron. In our tests such counts followed large changes of a gradient, but not always those of about 10%.", "Where the asymmetry is near 1, Vzz's sign and axis say little."]}, "run_times": {"this_property": ["r²SCAN single point with electric field gradients (42 atoms, 108 k-points): 6 s on 16 vCPUs (AMD EPYC).", "r²SCAN single point (42 atoms, 108 k-points): 8 s on 16 vCPUs (AMD EPYC).", "Together these used 3.7 vCPU-minutes."]}}